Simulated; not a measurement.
{"formula": "Ca3Mg2Zn2", "space_group": "C2/m", "property": "plasma frequency and Fermi velocity", "method": {"name": "r²SCAN", "program": "The DFT code and BoltzTraP2 26.3.1", "known_error": "In our tests on 28 metals, its plasma frequencies missed the measured ones by 13% in the median and were mostly too high, most of all in the magnets Fe and FeSn, at 1.7 and 2.6 times the measured."}, "notes": ["BoltzTraP2 interpolated the bands from 853 irreducible k-points. The sums over the Fermi surface are at 300 K, without spin–orbit coupling. The plasma frequency is Drude's, unscreened. All electrons are taken to have one mean free path λ, which isn't calculated. Correlations that make electrons heavier are left out."], "structure": {"cell": {"a": 11.344, "b": 4.442, "c": 7.617, "beta": 99.38}, "sites": [["Ca", "2a", 0, 0, 0], ["Ca", "4i", 0.3677, 0, 0.6333], ["Mg", "4i", 0.3113, 0, 0.1513], ["Zn", "4i", 0.0817, 0, 0.6368]], "relaxed_in": "r²SCAN", "starting_structure": "a calculated one from the Alexandria database"}, "values": {"plasma_frequency_eV": 4.48, "rms_fermi_velocity_1e5_m_per_s": 5.72, "resistivity_times_mean_free_path_1e-16_ohm_m2": 15.2, "lowest_plasma_frequency_eV": 4.16, "highest_plasma_frequency_eV": 4.92, "resistivity_times_mean_free_path_along_best_axis_1e-16_ohm_m2": 13.2, "resistivity_times_mean_free_path_along_worst_axis_1e-16_ohm_m2": 18.1}, "ground_state": {"method": "r²SCAN", "program": "dft", "energy_above_hull_meV_per_atom": 49, "magnetic_order": "none"}, "notes_on_the_results": {"notes": ["The plasma frequency is 4.92 eV along b, 4.31 at 19° from the normal to the bc plane and 4.16 at 19° from c, with a root mean square of 4.48. On their own k-mesh, these sums have 0.63 states per eV and atom at the Fermi level.", "The resistivity times λ is 13.2 × 10⁻¹⁶ Ω m² along b, 14.9 at 14° from a and 18.1 at 14° from the normal to the ab plane, with a harmonic mean of 15.2."]}, "run_times": {"this_property": ["r²SCAN single point with band energies, 5 runs (7 atoms, 240 k-points): from 12 s (bands at 124 k-points) to 16 s (bands at 853 k-points) on 16 vCPUs (AMD EPYC), summing to 69 s.", "BoltzTraP2, band interpolation and Boltzmann transport, 3 runs (7 atoms, 6 bands): from 8 s (124 irreducible k-points) to 11 s (853 irreducible k-points) on 4 vCPUs (AMD EPYC), summing to 27 s.", "Together these used 20 vCPU-minutes."]}}